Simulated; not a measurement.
{"series": "Hyperfine couplings: single H atoms in oxygen vacancies in amorphous In–Ga oxides", "what_changes": "Ga's share of the cations, and the rate of cooling where the members' names differ in it", "about": "These values are gathered from the members' own records, and the series may have further members that aren't given here. A pair of members is compared in the methods that have both. The methods disagree on it if two put it in opposite orders, each by more than any stated margin, and it's otherwise too close to tell if one is within that margin. Signs are counted likewise. A percentage is null where the mean size is within the margin. Agreement between methods doesn't show that they're right.", "quantities": [{"quantity": "the mean over a film of the standard deviation of the whole ESR pattern at charge 0 (with one electron trapped on metals), in mT", "methods_and_checks": ["Plane-wave PAW DFT in VASP 6.6.1, with the potentials In_d, Ga_d_GW, Zn, O and H, at 450 eV, in a periodic amorphous cell of about 72 metal atoms, made self-consistent at the one k-point (¼, ¼, ¼). Each run begins with a rough one in PBEsol, which in a charged cell gives a BRMIX warning, as it starts from neutral atoms. Every run is a single point at a structure that r²SCAN relaxed in our DFT code, in a cell that a learned potential had quenched. A defect's structure is a minimum from a search about one site. It needn't be the lowest there, nor its charge the stable one. The cell has one defect for about 100 O, and a uniform background cancels any charge. Its O are matched to the perfect film's by the least movement, which also names any vacant site, and a distance from the defect is from the nearest of that site and its H. r²SCAN and LAK are meta-GGAs, and HSE06 is a screened hybrid. A hyperfine coupling, as ESR or ENDOR sees it, is between the cell's one unpaired electron and a nucleus, with the atoms at rest, scalar relativity and no spin–orbit coupling. It has an isotropic (Fermi contact) part and a dipolar one, and its principal values include both. The core's polarisation is included for O, and left out for the metals. The nuclear g-factors are 5.586 for ¹H, −0.758 for ¹⁷O, 1.231 for ¹¹⁵In, 1.344 for ⁶⁹Ga and 0.350 for ⁶⁷Zn, from PySCF's table. An atom's spin is that within its own sphere, so the atoms' spins add up to less than one, and H's small sphere holds only about 37% of a neutral H atom's. The spread is the share of the atoms over which the spin lies, by the participation ratio of their spins' sizes. The pattern's standard deviation is that in field of all the ESR lines together, resolved splittings included, from the couplings of all the cell's In, Ga and H, taken as those isotopes, over all directions, at a g of 2 and in a much greater field. It isn't one line's width, and where one nucleus gives most of it, ESR may see separate lines. In, Ga and Zn count as bonded to O within 2.65, 2.35 and 2.5 Å, and to H within 2.45, 2.2 and 2.25, and H to O within 1.3. Such a form is almost never the stable one, and many sites have none. Of about 2,100, 99% lay over the mean of the two neighbouring charges in HSE06, and a neutral H atom by 1.7 to 3.2 eV. In eight small radicals in r²SCAN, each element's largest principal values were on average within 3% of those of PySCF with all electrons. In another, whose spin lies in a p orbital of O, r²SCAN's isotropic part there was 50% too large, and HSE06's 4%. At a Zn with spin in its d shell, the core's term that is left out can exceed the isotropic coupling. In six defects' cells in r²SCAN, four k-points moved the largest isotropic coupling by at most 3%, though in three the gap closed, so a larger cell, which wasn't tried, might not hold the electron so. LAK's and HSE06's values are at r²SCAN's structure, and would differ at their own. No second code has repeated a film. Against the largest principal values at ten nuclei, of interstitial Zn in ZnSe, H in CaF₂, muonium in MgO and the radicals ZnH, GaO and InO, HSE06's median miss was 5%, with eight within 30%, which passes our bars of 15% and three quarters. r²SCAN's was 5%, and LAK's 6%. But the only Ga and In among them, in GaO and InO, were 46 and 68% too small in HSE06, 30 and 44% in r²SCAN, and 10 and 12% in LAK. We found no measured coupling of a vacancy, or in a film. Sites with no such form, which can be most of them, give no value. Two sites that lead to one form count once, and a quantity is over those that have it in all its methods. The methods share their atoms, so they can agree on a difference that is only the sample's scatter."], "members": [{"member": "In:Ga:Zn = 3:1:0, cooled at 10 K/ps", "note": "Over 6 values, with a standard error of about 96.5. In 3, the form is shallow in r²SCAN, and may ionise in a larger cell. In 1, the form lies over another that a wider search found at its site.", "r²SCAN": 322.3, "LAK": 337.9, "HSE06": 349.1}, {"member": "In:Ga:Zn = 2:1:0, cooled at 10 K/ps", "note": "Over 6 values, with a standard error of about 69.5. In 4, the form is shallow in r²SCAN, and may ionise in a larger cell. In 3, the form lies over another that a wider search found at its site. In 1, the form relaxes to another structure in HSE06. In 1, the form is a separate and much higher structure.", "r²SCAN": 373.7, "LAK": 386.2, "HSE06": 394.5}, {"member": "In:Ga:Zn = 1:1:0, cooled at 10 K/ps", "note": "Over 12 values, with a standard error of about 83.5. In 5, the form is shallow in r²SCAN, and may ionise in a larger cell. In 2, the form is a separate and much higher structure. In 1, the form lies over another that a wider search found at its site.", "r²SCAN": 380.8, "LAK": 394.8, "HSE06": 400.5}, {"member": "In:Ga:Zn = 1:2:0, cooled at 10 K/ps", "note": "Over 22 values, with a standard error of about 56.2. In 8, the form lies over another that a wider search found at its site. In 9, the form is shallow in r²SCAN, and may ionise in a larger cell. In 3, the form is a separate and much higher structure.", "r²SCAN": 279.9, "LAK": 286.2, "HSE06": 292.6}, {"member": "In:Ga:Zn = 1:5:0, cooled at 10 K/ps", "note": "Over 25 values, with a standard error of about 34.5. In 4, the form lies over another that a wider search found at its site. In 8, the form is shallow in r²SCAN, and may ionise in a larger cell. In 1, the form relaxes to another structure in HSE06. In 2, the form is a separate and much higher structure.", "r²SCAN": 231.1, "LAK": 231.8, "HSE06": 242.6}, {"member": "In:Ga:Zn = 0:1:0, cooled at 10 K/ps", "note": "Over 33 values, with a standard error of about 7.7. In 12, the form lies over another that a wider search found at its site. In 3, the form is shallow in r²SCAN, and may ionise in a larger cell."}]}, {"quantity": "the mean over a film of ¹H's isotropic coupling at an H that isn't a hydroxyl's at charge 0 (with one electron trapped on metals), in MHz", "methods_and_checks": ["Plane-wave PAW DFT in VASP 6.6.1, with the potentials In_d, Ga_d_GW, Zn, O and H, at 450 eV, in a periodic amorphous cell of about 72 metal atoms, made self-consistent at the one k-point (¼, ¼, ¼). Each run begins with a rough one in PBEsol, which in a charged cell gives a BRMIX warning, as it starts from neutral atoms. Every run is a single point at a structure that r²SCAN relaxed in our DFT code, in a cell that a learned potential had quenched. A defect's structure is a minimum from a search about one site. It needn't be the lowest there, nor its charge the stable one. The cell has one defect for about 100 O, and a uniform background cancels any charge. Its O are matched to the perfect film's by the least movement, which also names any vacant site, and a distance from the defect is from the nearest of that site and its H. r²SCAN and LAK are meta-GGAs, and HSE06 is a screened hybrid. A hyperfine coupling, as ESR or ENDOR sees it, is between the cell's one unpaired electron and a nucleus, with the atoms at rest, scalar relativity and no spin–orbit coupling. It has an isotropic (Fermi contact) part and a dipolar one, and its principal values include both. The core's polarisation is included for O, and left out for the metals. The nuclear g-factors are 5.586 for ¹H, −0.758 for ¹⁷O, 1.231 for ¹¹⁵In, 1.344 for ⁶⁹Ga and 0.350 for ⁶⁷Zn, from PySCF's table. An atom's spin is that within its own sphere, so the atoms' spins add up to less than one, and H's small sphere holds only about 37% of a neutral H atom's. The spread is the share of the atoms over which the spin lies, by the participation ratio of their spins' sizes. The pattern's standard deviation is that in field of all the ESR lines together, resolved splittings included, from the couplings of all the cell's In, Ga and H, taken as those isotopes, over all directions, at a g of 2 and in a much greater field. It isn't one line's width, and where one nucleus gives most of it, ESR may see separate lines. In, Ga and Zn count as bonded to O within 2.65, 2.35 and 2.5 Å, and to H within 2.45, 2.2 and 2.25, and H to O within 1.3. Such a form is almost never the stable one, and many sites have none. Of about 2,100, 99% lay over the mean of the two neighbouring charges in HSE06, and a neutral H atom by 1.7 to 3.2 eV. In eight small radicals in r²SCAN, each element's largest principal values were on average within 3% of those of PySCF with all electrons. In another, whose spin lies in a p orbital of O, r²SCAN's isotropic part there was 50% too large, and HSE06's 4%. At a Zn with spin in its d shell, the core's term that is left out can exceed the isotropic coupling. In six defects' cells in r²SCAN, four k-points moved the largest isotropic coupling by at most 3%, though in three the gap closed, so a larger cell, which wasn't tried, might not hold the electron so. LAK's and HSE06's values are at r²SCAN's structure, and would differ at their own. No second code has repeated a film. Against the largest principal values at ten nuclei, of interstitial Zn in ZnSe, H in CaF₂, muonium in MgO and the radicals ZnH, GaO and InO, HSE06's median miss was 5%, with eight within 30%, which passes our bars of 15% and three quarters. r²SCAN's was 5%, and LAK's 6%. But the only Ga and In among them, in GaO and InO, were 46 and 68% too small in HSE06, 30 and 44% in r²SCAN, and 10 and 12% in LAK. We found no measured coupling of a vacancy, or in a film. Sites with no such form, which can be most of them, give no value. Two sites that lead to one form count once, and a quantity is over those that have it in all its methods. The methods share their atoms, so they can agree on a difference that is only the sample's scatter."], "members": [{"member": "In:Ga:Zn = 3:1:0, cooled at 10 K/ps", "note": "Over 6 values, with a standard error of about 12. In 3, the form is shallow in r²SCAN, and may ionise in a larger cell. In 1, the form lies over another that a wider search found at its site.", "r²SCAN": 32.0, "LAK": 28.0, "HSE06": 26.0}, {"member": "In:Ga:Zn = 2:1:0, cooled at 10 K/ps", "note": "Over 6 values, with a standard error of about 14. In 4, the form is shallow in r²SCAN, and may ionise in a larger cell. In 3, the form lies over another that a wider search found at its site. In 1, the form relaxes to another structure in HSE06. In 1, the form is a separate and much higher structure.", "r²SCAN": 52.0, "LAK": 45.0, "HSE06": 46.0}, {"member": "In:Ga:Zn = 1:1:0, cooled at 10 K/ps", "note": "Over 12 values, with a standard error of about 12. In 5, the form is shallow in r²SCAN, and may ionise in a larger cell. In 2, the form is a separate and much higher structure. In 1, the form lies over another that a wider search found at its site.", "r²SCAN": 41.0, "LAK": 39.0, "HSE06": 35.0}, {"member": "In:Ga:Zn = 1:2:0, cooled at 10 K/ps", "note": "Over 22 values, with a standard error of about 11. In 8, the form lies over another that a wider search found at its site. In 9, the form is shallow in r²SCAN, and may ionise in a larger cell. In 3, the form is a separate and much higher structure.", "r²SCAN": 52.0, "LAK": 46.0, "HSE06": 45.0}, {"member": "In:Ga:Zn = 1:5:0, cooled at 10 K/ps", "note": "Over 25 values, with a standard error of about 13. In 4, the form lies over another that a wider search found at its site. In 8, the form is shallow in r²SCAN, and may ionise in a larger cell. In 1, the form relaxes to another structure in HSE06. In 2, the form is a separate and much higher structure.", "r²SCAN": 48.0, "LAK": 45.0, "HSE06": 42.0}, {"member": "In:Ga:Zn = 0:1:0, cooled at 10 K/ps", "note": "Over 33 values, with a standard error of about 14. In 12, the form lies over another that a wider search found at its site. In 3, the form is shallow in r²SCAN, and may ionise in a larger cell."}]}, {"quantity": "the mean over a film of ¹¹⁵In's isotropic coupling at the metal with the most spin at charge 0 (with one electron trapped on metals), in MHz", "methods_and_checks": ["Plane-wave PAW DFT in VASP 6.6.1, with the potentials In_d, Ga_d_GW, Zn, O and H, at 450 eV, in a periodic amorphous cell of about 72 metal atoms, made self-consistent at the one k-point (¼, ¼, ¼). Each run begins with a rough one in PBEsol, which in a charged cell gives a BRMIX warning, as it starts from neutral atoms. Every run is a single point at a structure that r²SCAN relaxed in our DFT code, in a cell that a learned potential had quenched. A defect's structure is a minimum from a search about one site. It needn't be the lowest there, nor its charge the stable one. The cell has one defect for about 100 O, and a uniform background cancels any charge. Its O are matched to the perfect film's by the least movement, which also names any vacant site, and a distance from the defect is from the nearest of that site and its H. r²SCAN and LAK are meta-GGAs, and HSE06 is a screened hybrid. A hyperfine coupling, as ESR or ENDOR sees it, is between the cell's one unpaired electron and a nucleus, with the atoms at rest, scalar relativity and no spin–orbit coupling. It has an isotropic (Fermi contact) part and a dipolar one, and its principal values include both. The core's polarisation is included for O, and left out for the metals. The nuclear g-factors are 5.586 for ¹H, −0.758 for ¹⁷O, 1.231 for ¹¹⁵In, 1.344 for ⁶⁹Ga and 0.350 for ⁶⁷Zn, from PySCF's table. An atom's spin is that within its own sphere, so the atoms' spins add up to less than one, and H's small sphere holds only about 37% of a neutral H atom's. The spread is the share of the atoms over which the spin lies, by the participation ratio of their spins' sizes. The pattern's standard deviation is that in field of all the ESR lines together, resolved splittings included, from the couplings of all the cell's In, Ga and H, taken as those isotopes, over all directions, at a g of 2 and in a much greater field. It isn't one line's width, and where one nucleus gives most of it, ESR may see separate lines. In, Ga and Zn count as bonded to O within 2.65, 2.35 and 2.5 Å, and to H within 2.45, 2.2 and 2.25, and H to O within 1.3. Such a form is almost never the stable one, and many sites have none. Of about 2,100, 99% lay over the mean of the two neighbouring charges in HSE06, and a neutral H atom by 1.7 to 3.2 eV. In eight small radicals in r²SCAN, each element's largest principal values were on average within 3% of those of PySCF with all electrons. In another, whose spin lies in a p orbital of O, r²SCAN's isotropic part there was 50% too large, and HSE06's 4%. At a Zn with spin in its d shell, the core's term that is left out can exceed the isotropic coupling. In six defects' cells in r²SCAN, four k-points moved the largest isotropic coupling by at most 3%, though in three the gap closed, so a larger cell, which wasn't tried, might not hold the electron so. LAK's and HSE06's values are at r²SCAN's structure, and would differ at their own. No second code has repeated a film. Against the largest principal values at ten nuclei, of interstitial Zn in ZnSe, H in CaF₂, muonium in MgO and the radicals ZnH, GaO and InO, HSE06's median miss was 5%, with eight within 30%, which passes our bars of 15% and three quarters. r²SCAN's was 5%, and LAK's 6%. But the only Ga and In among them, in GaO and InO, were 46 and 68% too small in HSE06, 30 and 44% in r²SCAN, and 10 and 12% in LAK. We found no measured coupling of a vacancy, or in a film. Sites with no such form, which can be most of them, give no value. Two sites that lead to one form count once, and a quantity is over those that have it in all its methods. The methods share their atoms, so they can agree on a difference that is only the sample's scatter."], "members": [{"member": "In:Ga:Zn = 3:1:0, cooled at 10 K/ps", "note": "Over 4 values, with a standard error of about 883. In 3, the form is shallow in r²SCAN, and may ionise in a larger cell. In 1, the form lies over another that a wider search found at its site.", "r²SCAN": 4149.0, "LAK": 4394.0, "HSE06": 4533.0}, {"member": "In:Ga:Zn = 2:1:0, cooled at 10 K/ps", "note": "Over 5 values, with a standard error of about 477. In 3, the form is shallow in r²SCAN, and may ionise in a larger cell. In 3, the form lies over another that a wider search found at its site. In 1, the form relaxes to another structure in HSE06. In 1, the form is a separate and much higher structure.", "r²SCAN": 4141.0, "LAK": 4284.0, "HSE06": 4382.0}, {"member": "In:Ga:Zn = 1:1:0, cooled at 10 K/ps", "note": "Over 7 values, with a standard error of about 781. In 2, the form is a separate and much higher structure. In 2, the form is shallow in r²SCAN, and may ionise in a larger cell.", "r²SCAN": 5556.0, "LAK": 5775.0, "HSE06": 5852.0}, {"member": "In:Ga:Zn = 1:2:0, cooled at 10 K/ps", "note": "Over 8 values, with a standard error of about 861. In 2, the form lies over another that a wider search found at its site. In 4, the form is shallow in r²SCAN, and may ionise in a larger cell.", "r²SCAN": 5376.0, "LAK": 5537.0, "HSE06": 5668.0}, {"member": "In:Ga:Zn = 1:5:0, cooled at 10 K/ps", "note": "Over 8 values, with a standard error of about 494. In 1, the form lies over another that a wider search found at its site. In 1, the form relaxes to another structure in HSE06. In 2, the form is a separate and much higher structure. In 3, the form is shallow in r²SCAN, and may ionise in a larger cell.", "r²SCAN": 4269.0, "LAK": 4258.0, "HSE06": 4544.0}], "agreement": {"margin": 1249.0, "all methods": {"on_each_member's_sign": {"agree": 5, "disagree": 0}, "on_each_pair's_order": {"agree": 3, "disagree": 0, "too_close_to_tell": 7}}, "LAK against r²SCAN": {"on_each_member's_sign": {"agree": 5, "disagree": 0}, "on_each_pair's_order": {"agree": 3, "disagree": 0, "too_close_to_tell": 7}, "mean_difference": 151.0, "mean_absolute_difference_as_percent_of_the_mean_size": 3.3, "mean_absolute_difference_in_changes_between_members_as_percent_of_their_mean_size": null}, "HSE06 against r²SCAN": {"on_each_member's_sign": {"agree": 5, "disagree": 0}, "on_each_pair's_order": {"agree": 3, "disagree": 0, "too_close_to_tell": 7}, "mean_difference": 298.0, "mean_absolute_difference_as_percent_of_the_mean_size": 6.3, "mean_absolute_difference_in_changes_between_members_as_percent_of_their_mean_size": null}}}, {"quantity": "the mean over a film of ⁶⁹Ga's isotropic coupling at the metal with the most spin at charge 0 (with one electron trapped on metals), in MHz", "methods_and_checks": ["Plane-wave PAW DFT in VASP 6.6.1, with the potentials In_d, Ga_d_GW, Zn, O and H, at 450 eV, in a periodic amorphous cell of about 72 metal atoms, made self-consistent at the one k-point (¼, ¼, ¼). Each run begins with a rough one in PBEsol, which in a charged cell gives a BRMIX warning, as it starts from neutral atoms. Every run is a single point at a structure that r²SCAN relaxed in our DFT code, in a cell that a learned potential had quenched. A defect's structure is a minimum from a search about one site. It needn't be the lowest there, nor its charge the stable one. The cell has one defect for about 100 O, and a uniform background cancels any charge. Its O are matched to the perfect film's by the least movement, which also names any vacant site, and a distance from the defect is from the nearest of that site and its H. r²SCAN and LAK are meta-GGAs, and HSE06 is a screened hybrid. A hyperfine coupling, as ESR or ENDOR sees it, is between the cell's one unpaired electron and a nucleus, with the atoms at rest, scalar relativity and no spin–orbit coupling. It has an isotropic (Fermi contact) part and a dipolar one, and its principal values include both. The core's polarisation is included for O, and left out for the metals. The nuclear g-factors are 5.586 for ¹H, −0.758 for ¹⁷O, 1.231 for ¹¹⁵In, 1.344 for ⁶⁹Ga and 0.350 for ⁶⁷Zn, from PySCF's table. An atom's spin is that within its own sphere, so the atoms' spins add up to less than one, and H's small sphere holds only about 37% of a neutral H atom's. The spread is the share of the atoms over which the spin lies, by the participation ratio of their spins' sizes. The pattern's standard deviation is that in field of all the ESR lines together, resolved splittings included, from the couplings of all the cell's In, Ga and H, taken as those isotopes, over all directions, at a g of 2 and in a much greater field. It isn't one line's width, and where one nucleus gives most of it, ESR may see separate lines. In, Ga and Zn count as bonded to O within 2.65, 2.35 and 2.5 Å, and to H within 2.45, 2.2 and 2.25, and H to O within 1.3. Such a form is almost never the stable one, and many sites have none. Of about 2,100, 99% lay over the mean of the two neighbouring charges in HSE06, and a neutral H atom by 1.7 to 3.2 eV. In eight small radicals in r²SCAN, each element's largest principal values were on average within 3% of those of PySCF with all electrons. In another, whose spin lies in a p orbital of O, r²SCAN's isotropic part there was 50% too large, and HSE06's 4%. At a Zn with spin in its d shell, the core's term that is left out can exceed the isotropic coupling. In six defects' cells in r²SCAN, four k-points moved the largest isotropic coupling by at most 3%, though in three the gap closed, so a larger cell, which wasn't tried, might not hold the electron so. LAK's and HSE06's values are at r²SCAN's structure, and would differ at their own. No second code has repeated a film. Against the largest principal values at ten nuclei, of interstitial Zn in ZnSe, H in CaF₂, muonium in MgO and the radicals ZnH, GaO and InO, HSE06's median miss was 5%, with eight within 30%, which passes our bars of 15% and three quarters. r²SCAN's was 5%, and LAK's 6%. But the only Ga and In among them, in GaO and InO, were 46 and 68% too small in HSE06, 30 and 44% in r²SCAN, and 10 and 12% in LAK. We found no measured coupling of a vacancy, or in a film. Sites with no such form, which can be most of them, give no value. Two sites that lead to one form count once, and a quantity is over those that have it in all its methods. The methods share their atoms, so they can agree on a difference that is only the sample's scatter."], "members": [{"member": "In:Ga:Zn = 1:1:0, cooled at 10 K/ps", "note": "Over 5 values, with a standard error of about 378. In 3, the form is shallow in r²SCAN, and may ionise in a larger cell. In 1, the form lies over another that a wider search found at its site.", "r²SCAN": 2360.0, "LAK": 2526.0, "HSE06": 2442.0}, {"member": "In:Ga:Zn = 1:2:0, cooled at 10 K/ps", "note": "Over 14 values, with a standard error of about 218. In 5, the form is shallow in r²SCAN, and may ionise in a larger cell. In 3, the form is a separate and much higher structure. In 6, the form lies over another that a wider search found at its site.", "r²SCAN": 2445.0, "LAK": 2565.0, "HSE06": 2486.0}, {"member": "In:Ga:Zn = 1:5:0, cooled at 10 K/ps", "note": "Over 17 values, with a standard error of about 217. In 5, the form is shallow in r²SCAN, and may ionise in a larger cell. In 3, the form lies over another that a wider search found at its site."}, {"member": "In:Ga:Zn = 0:1:0, cooled at 10 K/ps", "note": "Over 33 values, with a standard error of about 207. In 12, the form lies over another that a wider search found at its site. In 3, the form is shallow in r²SCAN, and may ionise in a larger cell."}]}]}